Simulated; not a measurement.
{"formula": "EuMgGe", "space_group": "Pnma", "property": "orbital make-up of the electronic states", "method": {"name": "r²SCAN, with Löwdin's projections of the states", "program": "our DFT code", "known_error": "In our tests on 61 crystals, our DFT code and VASP agreed within 0.05 eV on a centre and 1 point on a share nine times in ten, but another choice of orbitals often changes a share by 10 to 60% of itself, and typically moves a centre by 0.1 eV, or by 0.3 for an early metal's d and 0.7 for a metal's p."}, "notes": ["Our DFT code projects the states on free atoms' orbitals, made orthogonal by Löwdin's method, and our own script averages over energy, so counts and shares are approximate.", "A shell's centre is the mean energy of the middle 80% of its filled states, over all its element's atoms, and its marks are the means around their 10% and 90% points. Its count includes its share of the bonds, so a formally empty shell has one too.", "Energies are from the Fermi level, and states are counted down to −12 eV, or −17 for Eu 5d, Ge 4s and Ge 4p. A shell may have gaps between its marks, so its centre is a mean and needn't be a level. Weight in a distant band can pull a mark far out, and the centre too.", "Densities of states are of both spins, and are converged to about 5%, except beside narrow peaks and in dips. Those at the Fermi level are averaged over about 0.1 eV, so beside a steep edge they take in its tail.", "The rest of the states lies in shells that aren't named, such as most elements' outer s, or in no orbital, as between the atoms. Most metals' empty p shells aren't projected on, so their neighbours' counts and shares take in part of that weight.", "The d shell of Eu is wide enough to take in part of the neighbours' states, so its weight in the filled states and at the Fermi level can be too high.", "These states are calculated without spin–orbit coupling, which would split Eu 4f.", "The remaining notes are on the crystal's structure and ground state.", "r²SCAN puts Eu's filled 4f levels too high, which narrows the gap of a compound of divalent Eu or closes it, and its volume can be 5% too small.", "r²SCAN can choose the wrong magnetic order in a metal."], "structure": {"cell": {"a": 7.615, "b": 4.504, "c": 8.496}, "sites": [["Eu", "4c", 0.018, 0.25, 0.1819], ["Mg", "4c", 0.1441, 0.25, 0.5631], ["Ge", "4c", 0.2748, 0.25, 0.8877]], "relaxed_in": "r²SCAN", "starting_structure": "a calculated one from the Materials Project"}, "values": {"filled_shells": {"Eu 5d": {"electrons_per_atom": 1.7, "centre_eV": -2.71, "lower_mark_eV": -8.1, "upper_mark_eV": -0.6}, "Eu 4f": {"electrons_per_atom": 6.9, "centre_eV": -0.3, "lower_mark_eV": -0.4, "upper_mark_eV": -0.2}, "Ge 4s": {"electrons_per_atom": 1.4, "centre_eV": -8.33, "lower_mark_eV": -8.9, "upper_mark_eV": -6.1}, "Ge 4p": {"electrons_per_atom": 3.6, "centre_eV": -2.02, "lower_mark_eV": -3.8, "upper_mark_eV": -0.9}}, "states_at_the_fermi_level_per_eV_per_atom": 0.41, "mean_states_per_eV_per_atom_in_ranges_from_the_fermi_level": {"−1.5 to 0 eV": 1.98, "−0.3 to 0 eV": 3.63, "0 to 0.3 eV": 0.27, "0 to 1.5 eV": 0.4}, "shares_at_the_fermi_level_percent": {"Eu 4f": 61, "Eu 5d": 22, "Ge 4p": 11, "Ge 4s": 1, "the rest": 6}, "states_at_the_fermi_level_per_eV_per_atom_of_its_element": {"Eu 5d": 0.27, "Eu 4f": 0.74, "Ge 4s": 0.007, "Ge 4p": 0.13}}, "ground_state": {"method": "r²SCAN", "program": "our DFT code", "energy_above_hull_meV_per_atom": 0, "magnetic_order": "ferromagnetic"}, "notes_on_the_results": {"notes": ["Within 1.5 eV of the Fermi level the density of states, per eV and atom and averaged over about 0.1 eV, is highest (8.92) at −0.30 eV. It stays above half of that from −0.42 to −0.18 eV. Within 1.5 eV of the Fermi level it is lowest (0.21) at −0.65 eV."]}, "run_times": {"this_property": ["Our DFT code, r²SCAN single point with density of states (12 atoms, 200 k-points, 1,080-point k-mesh for the density of states, spin-polarised): 1.8 min on 16 vCPUs (AMD EPYC)."]}}